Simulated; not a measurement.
{"formula": "NiPt6Ge", "space_group": "Fmmm", "property": "orbital make-up of the electronic states", "method": {"name": "r²SCAN, with Löwdin's projections of the states", "program": "our DFT code", "known_error": "In our tests on 61 crystals, our DFT code and VASP agreed within 0.05 eV on a centre and 1 point on a share nine times in ten, but another choice of orbitals often changes a share by 10 to 60% of itself, and typically moves a centre by 0.1 eV, or by 0.3 for an early metal's d and 0.7 for a metal's p."}, "notes": ["Our DFT code projects the states on free atoms' orbitals, made orthogonal by Löwdin's method, and our own script averages over energy, so counts and shares are approximate.", "A shell's centre is the mean energy of the middle 80% of its filled states, over all its element's atoms, and its marks are the means around their 10% and 90% points. Its count includes its share of the bonds, so a formally empty shell has one too.", "Energies are from the Fermi level, and states are counted down to −12 eV, or −17 for Ge 4s and Ge 4p. A shell may have gaps between its marks, so its centre is a mean and needn't be a level. Weight in a distant band can pull a mark far out, and the centre too.", "Densities of states are of both spins, and are converged to about 5%, except beside narrow peaks and in dips. Those at the Fermi level are averaged over about 0.1 eV, so beside a steep edge they take in its tail.", "The rest of the states lies in shells that aren't named, such as most elements' outer s, or in no orbital, as between the atoms. Most metals' empty p shells aren't projected on, so their neighbours' counts and shares take in part of that weight.", "These states are calculated without spin–orbit coupling, which would split Pt 5d.", "The remaining notes are on the crystal's structure and ground state.", "r²SCAN can give a metal moments that are too large, or that the real one lacks, and can choose the wrong order."], "structure": {"cell": {"a": 5.457, "b": 6.671, "c": 12.958}, "sites": [["Ni", "4a", 0, 0, 0], ["Pt", "8i", 0, 0, 0.2469], ["Pt", "16j", 0.25, 0.25, 0.113], ["Ge", "4b", 0, 0, 0.5]], "relaxed_in": "r²SCAN", "starting_structure": "a calculated one from the Alexandria database"}, "values": {"filled_shells": {"Ni 3d": {"electrons_per_atom": 8.7, "centre_eV": -1.92, "lower_mark_eV": -4.3, "upper_mark_eV": -0.7}, "Pt 5d": {"electrons_per_atom": 9.0, "centre_eV": -3.33, "lower_mark_eV": -5.9, "upper_mark_eV": -0.8}, "Ge 4s": {"electrons_per_atom": 1.4, "centre_eV": -9.98, "lower_mark_eV": -11.6, "upper_mark_eV": -2.8}, "Ge 4p": {"electrons_per_atom": 2.8, "centre_eV": -5.37, "lower_mark_eV": -7.7, "upper_mark_eV": -1.6}}, "states_at_the_fermi_level_per_eV_per_atom": 0.75, "mean_states_per_eV_per_atom_in_ranges_from_the_fermi_level": {"−1.5 to 0 eV": 1.43, "−0.3 to 0 eV": 0.99, "0 to 0.3 eV": 0.64, "0 to 1.5 eV": 0.45}, "shares_at_the_fermi_level_percent": {"Pt 5d": 72, "Ni 3d": 14, "Ge 4p": 3, "Ge 4s": 1, "the rest": 9}, "states_at_the_fermi_level_per_eV_per_atom_of_its_element": {"Ni 3d": 0.86, "Pt 5d": 0.72, "Ge 4s": 0.078, "Ge 4p": 0.16}}, "ground_state": {"method": "r²SCAN", "program": "our DFT code", "energy_above_hull_meV_per_atom": 77, "magnetic_order": "ferromagnetic"}, "notes_on_the_results": {"notes": ["Within 1.5 eV of the Fermi level the density of states, per eV and atom and averaged over about 0.1 eV, is highest (2.13) at −1.30 eV. It stays above half of that from −2.23 to −0.63 eV, which reaches beyond those 1.5 eV. Within 1.5 eV of the Fermi level it is lowest (0.34) at +0.70 eV."]}, "run_times": {"this_property": ["Our DFT code, r²SCAN single point with density of states (8 atoms, 9×9×9 k-mesh, 16×16×16 k-mesh for the density of states, spin-polarised): 71 s on 16 vCPUs (AMD EPYC)."]}}